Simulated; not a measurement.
{"material": "amorphous Si₂N₂O", "defect": "Si in place of O", "method": "These results are calculated by density functional theory, in the hybrid HSE06 unless a key names another functional. The film is modelled by 6 periodic cells, with no surface, which were chosen from 32 for a low energy, a wide gap and few dangling bonds. First the learned potential PET-MAD-S 1.6 quenched 1 from the melt at about 60 K/ps, with springs to keep hot anions from pairing; learned NEP potentials quenched 5 from the melt at about 4 K/ps and a chosen density, with springs against gas molecules, and the learned PET-MAD-S 1.6 annealed those. r²SCAN then aged each by keeping whichever of over 100 local disturbances lowered it, and r²SCAN+rVV10 relaxed it to zero stress. Plain r²SCAN then relaxed its atoms once more. Each site is a random O atom of a cell. The film only relaxes about the defect, and isn't melted or annealed with it, so an impurity that was there during growth may be bonded otherwise. Our plane-wave PAW DFT code relaxed each charge at fixed volume and spin, first in r²SCAN (500 eV) from distorted starts and from the neighbouring charges' structures, and then in HSE06 (450 eV) from the best of those, at the k-point (¼, ¼, ¼), with Γ too for the band edges. Spin–orbit coupling and zero-point motion are left out. Charged cells have Kumagai and Oba's correction, and vertical levels that of Gake et al., both in our own code, with the film's dielectric constants from perturbation theory in r²SCAN, at Γ in one to three of its cells.", "known_error": "In our tests, mostly on vacancies, H and main-group guests in oxides and nitrides, a site's thermodynamic level in HSE06 moved by 0.05 eV in VASP at the same structures (root mean square), by 0.2 in a cell four times as large, and by 0.2 with 60% more starts, which moved a mean of six sites by 0.1. Most hardly moved, and a few by 1 eV or more. Those starts moved HSE06's vertical levels by 0.4 eV, and formation energies in both HSE06 and r²SCAN by 0.2, apart from two sites in Si₃N₄. Where we compared them, HSE06's gaps of such cells lay from about 1.5 eV under measured ones (SiO₂ and AlN) to about 1 over (Nb₂O₅), so whether a level near an edge is in a real film's gap isn't settled.", "check_against_measurements": "We found no measured level of an identified defect in an amorphous nitride. In HSE06, eleven vertical levels in amorphous oxides were 0.9 eV from measured absorption, photoemission and detrapping energies (root mean square), which misses our bar of 0.6, though an absorption also has the attraction that these leave out. The error in a change was 1.2 eV, against 2.1 for predicting none. HSE06's thermodynamic levels in two silicate glasses failed against redox potentials in melts: under 80% of pairs were in order, and changes were worse than predicting none. A melt compensates each charge and these cells don't, and the errors follow the defect's charge, by about 1 eV for each unit.", "definitions": "A level is the Fermi level at which two relaxed charges are equal in energy, whatever barrier lies between them. A vertical level keeps the atoms of its first charge, and has no attraction between electron and hole. Each method's edges are its own highest filled and lowest empty levels of the same cell with nothing added. They can be tail states, and they and the film's own traps can lie on the miscoordinated atoms that a fast quench leaves. U is the level at which a charge gains an electron less that at which it loses one. It is given only at sites where every carrier is on or beside the defect, so its mean needn't be the difference of the mean levels. A carrier counts as spread if under about half of it lies in a sphere of 15 atoms' volume. So small a cell can't hold a shallow, hydrogen-like state. A state with no unpaired electron is spin-restricted. Each method has its own state of each charge, which is the lowest that it found, except that one with a spread carrier has to be 0.7 eV lower to count, and one with a carrier trapped elsewhere 0.5 eV. Charges that weren't tried can be lower, as the film itself can trap further carriers. A bond is any contact within 0.45 Å of the covalent radii's sum that no third atom bridges at over 80°. Formation energies have the Fermi level at the method's own valence edge, and exchange atoms with Si and O₂ molecules. They leave out what the glass itself gained, where undoing the defect shows a gain. An atom's spin or share is that in its Voronoi cell.", "charges_tried": ["+2", "+1", "0", "−1", "−2"], "site": "6 of 6", "place_angstrom": [3.9, 7.56, 3.81], "bonds_of_the_O_that_was_there_in_r2scan": "Si at 1.71, Si at 1.75, Si at 2.01 Å", "the_host_cells_atoms_by_number_of_bonds_in_r2scan": {"N": {"3": 44}, "O": {"2": 20, "3": 2}, "Si": {"4": 42, "5": 2}}, "structure_before_relaxing_made_from_the_r2scan_host": {"lattice_angstrom": [[10.602, 0.083, -0.054], [0.084, 11.062, -0.032], [-0.054, -0.032, 10.816]], "positions_angstrom": {"N1": [1.18, 4.73, 6.43], "N2": [1.58, 5.72, 3.87], "N3": [7.95, 3.45, 2.6], "N4": [6.39, 2.63, 0.89], "N5": [0.71, 10.54, 4.69], "N6": [7.68, 6.04, 6.36], "N7": [5.09, 1.87, 3.32], "N8": [0.5, 0.35, 10.41], "N9": [1.75, 10.67, 7.6], "N10": [3.73, 3.99, 5.15], "N11": [10.57, 3.55, 3.62], "N12": [10.17, 7.51, 6.52], "N13": [0.47, 1.92, 6.33], "N14": [1.13, 6.64, 10.46], "N15": [5.77, 1.3, 9.47], "N16": [9.42, 2.08, 1.14], "N17": [5.32, 9.5, 9.59], "N18": [10.58, 5.58, 1.64], "N19": [3.13, 9.51, 5.32], "N20": [6.38, 7.42, 2.72], "N21": [7.07, 0.59, 7.64], "N22": [2.62, 10.17, 10.61], "N23": [6.09, 7.38, 8.45], "N24": [8.04, 8.15, 4.47], "N25": [5.72, 9.97, 3.44], "N26": [0.22, 8.9, 9.09], "N27": [7.38, 8.5, 0.16], "N28": [8.34, 10.9, 10.56], "N29": [8.08, 9.09, 7.98], "N30": [3.73, 8.57, 7.42], "N31": [8.54, 4.3, 10.58], "N32": [3.04, 10.73, 2.77], "N33": [9.77, 10.49, 6.89], "N34": [2.86, 6.34, 1.61], "N35": [1.71, 4.02, 0.22], "N36": [4.87, 0.29, 1.04], "N37": [4.46, 8.61, 1.33], "N38": [9.27, 6.07, 4.09], "N39": [8.59, 10.11, 2.65], "N40": [3.58, 7.42, 9.87], "N41": [3.68, 2.65, 10.72], "N42": [8.71, 1.93, 9.42], "N43": [9.44, 1.37, 3.97], "N44": [8.12, 6.32, 1.61], "O45": [0.46, 10.69, 2.09], "O46": [4.87, 2.58, 7.28], "O47": [5.35, 7.4, 5.78], "O48": [2.03, 2.79, 8.4], "O49": [5.41, 4.29, 3.02], "O50": [7.57, 10.56, 5.29], "O51": [3.0, 5.02, 9.05], "O52": [4.33, 0.14, 7.2], "O53": [5.16, 5.25, 7.16], "O54": [7.67, 3.92, 7.96], "O55": [6.46, 3.69, 5.6], "O56": [5.51, 6.3, 0.45], "O57": [1.63, 7.01, 8.02], "O58": [2.65, 6.65, 5.86], "O59": [9.03, 3.58, 5.77], "O60": [1.61, 8.43, 3.27], "O61": [1.81, 1.58, 1.53], "O62": [2.93, 3.52, 2.62], "O63": [10.26, 3.92, 8.35], "O64": [10.0, 8.79, 0.72], "O65": [9.3, 6.73, 10.06], "Si66": [0.99, 6.46, 6.71], "Si67": [0.83, 3.27, 7.41], "Si68": [1.46, 5.56, 0.87], "Si69": [4.6, 0.22, 2.77], "Si70": [0.49, 0.11, 6.39], "Si71": [4.19, 3.35, 3.59], "Si72": [10.58, 5.25, 3.33], "Si73": [7.97, 6.9, 3.22], "Si74": [5.02, 3.87, 6.34], "Si75": [5.09, 8.48, 2.91], "Si76": [1.33, 10.3, 9.33], "Si77": [4.08, 7.1, 0.64], "Si78": [2.56, 2.9, 1.18], "Si79": [10.09, 2.6, 5.0], "Si80": [8.82, 3.58, 9.04], "Si81": [7.42, 0.81, 9.34], "Si82": [8.55, 9.61, 0.88], "Si83": [2.66, 3.58, 9.68], "Si84": [7.76, 4.31, 6.38], "Si85": [2.15, 9.88, 3.95], "Si86": [10.47, 7.86, 10.28], "Si87": [4.6, 8.18, 8.77], "Si88": [8.03, 3.11, 0.84], "Si89": [3.24, 10.12, 6.94], "Si90": [9.8, 8.94, 7.67], "Si91": [5.43, 1.14, 7.81], "Si92": [4.38, 9.95, 0.17], "Si93": [2.38, 5.04, 5.22], "Si94": [8.05, 10.49, 6.83], "Si95": [1.72, 11.09, 1.07], "Si96": [9.41, 2.57, 2.75], "Si97": [3.81, 7.97, 5.78], "Si98": [6.9, 8.67, 9.28], "Si99": [6.31, 2.99, 2.57], "Si100": [2.34, 6.48, 9.31], "Si101": [8.84, 7.02, 5.48], "Si102": [10.1, 10.91, 3.35], "Si103": [6.14, 6.57, 6.96], "Si104": [2.43, 7.05, 3.11], "Si105": [5.16, 1.74, 0.12], "Si106": [7.42, 9.69, 3.92], "Si107": [9.22, 5.72, 0.52], "Si108": [6.75, 7.16, 1.07], "Si109": [9.57, 1.02, 10.62], "Si110": [3.9, 7.56, 3.81]}}, "gap_in_hse06_ev": 4.62, "gap_in_r2scan_ev": 3.67, "levels": [{"charges": "+2/+1", "above_valence_edge_in_hse06_ev": 2.48, "below_conduction_edge_in_hse06_ev": 2.14, "above_valence_edge_in_r2scan_ev": 1.75}, {"charges": "+1/0", "above_valence_edge_in_hse06_ev": 1.65, "below_conduction_edge_in_hse06_ev": 2.97, "above_valence_edge_in_r2scan_ev": 1.04}, {"charges": "0/−1", "above_valence_edge_in_hse06_ev": 4.18, "below_conduction_edge_in_hse06_ev": 0.44, "above_valence_edge_in_r2scan_ev": 3.41}, {"charges": "−1/−2", "above_valence_edge_in_hse06_ev": 3.03, "below_conduction_edge_in_hse06_ev": 1.59, "above_valence_edge_in_r2scan_ev": 2.48}, {"charges": "+2/0", "above_valence_edge_in_hse06_ev": 2.06, "below_conduction_edge_in_hse06_ev": 2.56, "above_valence_edge_in_r2scan_ev": 1.4}, {"charges": "0/−2", "above_valence_edge_in_hse06_ev": 3.6, "below_conduction_edge_in_hse06_ev": 1.02, "above_valence_edge_in_r2scan_ev": 2.94}], "vertical_levels": [{"from_charge": "+2", "to_charge": "+1", "above_valence_edge_in_hse06_ev": 3.8, "below_conduction_edge_in_hse06_ev": 0.82}, {"from_charge": "+1", "to_charge": "+2", "above_valence_edge_in_hse06_ev": 0.86, "below_conduction_edge_in_hse06_ev": 3.76}, {"from_charge": "+1", "to_charge": "0", "above_valence_edge_in_hse06_ev": 3.74, "below_conduction_edge_in_hse06_ev": 0.88}, {"from_charge": "0", "to_charge": "+1", "above_valence_edge_in_hse06_ev": 0.18, "below_conduction_edge_in_hse06_ev": 4.44}, {"from_charge": "0", "to_charge": "−1", "above_valence_edge_in_hse06_ev": 5.18, "below_conduction_edge_in_hse06_ev": -0.56, "notes_on_hse06": ["Here it lies within the conduction band."]}, {"from_charge": "−1", "to_charge": "0", "above_valence_edge_in_hse06_ev": 0.87, "below_conduction_edge_in_hse06_ev": 3.75}, {"from_charge": "−1", "to_charge": "−2", "above_valence_edge_in_hse06_ev": 4.08, "below_conduction_edge_in_hse06_ev": 0.54}, {"from_charge": "−2", "to_charge": "−1", "above_valence_edge_in_hse06_ev": 2.13, "below_conduction_edge_in_hse06_ev": 2.49}], "u_by_charge_in_hse06_ev": {"+1": -0.83, "0": 2.53, "−1": -1.15}, "states_in_hse06": [{"charge": "+2", "unpaired_electrons": 0, "carriers": "on or beside the defect", "lowest_of_the_charges_tried_at_fermi_levels": "below 2.06 eV", "formation_energy_in_r2scan_ev": 4.49, "correction_included_in_hse06_ev": 1.07, "bonds_of_the_added_Si": "N at 1.68, O at 1.78, Si at 2.23, Si at 2.41 Å", "new_bonds_between_anions": ["N20–Si110 at 1.68 Å", "O47–Si110 at 1.78 Å"], "unpaired_electrons_tried_in_either_method": [0, 2], "starts": {"HSE06": 1, "r²SCAN": 10}, "largest_force_ev_per_angstrom": 0.016, "relaxed_positions_of_atoms_that_moved_over_0.15_angstrom": {"N7": [5.22, 2.02, 3.33], "N8": [0.43, 0.41, 10.26], "N19": [3.07, 9.35, 5.46], "N20": [6.29, 6.98, 2.95], "N25": [6.07, 10.18, 3.18], "N30": [3.7, 8.58, 7.6], "N32": [3.57, 10.55, 3.15], "N39": [8.8, 10.11, 2.61], "N42": [8.58, 2.03, 9.5], "N44": [8.16, 6.49, 1.61], "O45": [0.7, 10.64, 2.06], "O47": [5.09, 7.26, 5.65], "O60": [2.01, 8.31, 3.33], "O61": [2.05, 1.44, 1.52], "Si66": [0.89, 6.37, 6.79], "Si69": [4.9, 0.43, 2.76], "Si75": [4.68, 9.19, 2.95], "Si85": [2.28, 9.81, 4.02], "Si95": [1.58, 11.19, 0.78], "Si97": [3.56, 7.89, 6.1], "Si99": [6.35, 3.14, 2.52], "Si102": [10.26, 10.92, 3.27], "Si104": [2.62, 6.8, 3.2], "Si106": [7.6, 9.75, 3.85], "Si108": [6.68, 7.22, 1.2], "Si110": [4.9, 7.18, 3.88]}}, {"charge": "+1", "unpaired_electrons": 1, "carriers": "on or beside the defect", "formation_energy_in_r2scan_ev": 6.24, "correction_included_in_hse06_ev": 0.28, "bonds_of_the_added_Si": "N at 1.72, O at 1.91, Si at 2.21, Si at 2.34 Å", "new_bonds_between_anions": ["N20–Si110 at 1.72 Å", "O47–Si110 at 1.91 Å"], "atoms_with_most_spin": [{"atom": "Si110", "spin": 0.26}, {"atom": "Si97", "spin": 0.23, "from_the_added_atom_angstrom": 2.4, "bonds": "N at 1.70, N at 1.71, O at 1.76, O at 1.78 Å"}, {"atom": "O47", "spin": 0.11, "from_the_added_atom_angstrom": 1.9, "bonds": "Si at 1.74, Si at 1.78, Si at 1.91 Å"}], "unpaired_electrons_tried_in_either_method": [1, 3], "starts": {"HSE06": 1, "r²SCAN": 14}, "largest_force_ev_per_angstrom": 0.021, "relaxed_positions_of_atoms_that_moved_over_0.15_angstrom": {"N7": [5.2, 2.01, 3.32], "N8": [0.41, 0.42, 10.27], "N19": [3.04, 9.43, 5.46], "N20": [6.26, 7.02, 2.99], "N25": [6.03, 10.16, 3.18], "N32": [3.52, 10.54, 3.09], "N39": [8.76, 10.11, 2.62], "N42": [8.57, 2.01, 9.5], "O45": [0.66, 10.66, 2.05], "O58": [2.53, 6.58, 5.95], "O60": [2.0, 8.32, 3.33], "O61": [2.03, 1.45, 1.52], "Si69": [4.87, 0.42, 2.74], "Si75": [4.63, 9.17, 2.91], "Si95": [1.57, 11.19, 0.78], "Si97": [3.68, 7.92, 5.91], "Si99": [6.34, 3.13, 2.51], "Si104": [2.65, 6.82, 3.16], "Si106": [7.56, 9.73, 3.86], "Si108": [6.64, 7.22, 1.24], "Si110": [4.83, 7.21, 3.91]}}, {"charge": "0", "unpaired_electrons": 0, "carriers": "on or beside the defect", "lowest_of_the_charges_tried_at_fermi_levels": "above 2.06 eV and below 3.60 eV", "formation_energy_in_r2scan_ev": 7.28, "bonds_of_the_added_Si": "N at 1.75, Si at 2.24, Si at 2.28, Si at 2.29 Å", "new_bonds_between_anions": ["N20–Si110 at 1.75 Å"], "unpaired_electrons_tried_in_either_method": [0, 2], "starts": {"HSE06": 1, "r²SCAN": 21}, "largest_force_ev_per_angstrom": 0.014, "relaxed_positions_of_atoms_that_moved_over_0.15_angstrom": {"N2": [1.53, 5.54, 3.78], "N5": [0.87, 10.52, 4.67], "N6": [7.81, 6.06, 6.43], "N19": [3.35, 9.59, 5.44], "N20": [6.2, 7.04, 3.02], "N23": [6.17, 7.3, 8.72], "N24": [8.15, 8.11, 4.35], "N25": [6.01, 10.11, 3.2], "N27": [7.3, 8.55, 0.36], "N30": [3.87, 8.56, 7.49], "N32": [3.5, 10.5, 3.0], "N34": [2.73, 6.36, 1.52], "N39": [8.77, 10.11, 2.65], "O45": [0.66, 10.64, 2.06], "O46": [4.95, 2.72, 7.27], "O47": [5.97, 7.95, 6.18], "O52": [4.26, 0.27, 7.33], "O53": [5.21, 5.49, 7.03], "O56": [5.4, 6.34, 0.56], "O58": [2.42, 6.6, 5.79], "O60": [1.93, 8.32, 3.44], "O61": [2.02, 1.45, 1.52], "Si69": [4.86, 0.38, 2.75], "Si73": [7.92, 6.75, 3.29], "Si74": [5.06, 4.03, 6.33], "Si75": [4.63, 9.11, 2.89], "Si85": [2.35, 9.8, 4.09], "Si95": [1.58, 11.16, 0.81], "Si97": [4.34, 8.2, 5.86], "Si98": [6.94, 8.69, 9.43], "Si102": [10.26, 10.87, 3.31], "Si103": [6.37, 6.69, 7.14], "Si104": [2.54, 6.81, 3.16], "Si108": [6.57, 7.21, 1.28], "Si110": [4.69, 7.11, 3.89]}}, {"charge": "−1", "unpaired_electrons": 1, "carriers": "on or beside the defect", "formation_energy_in_r2scan_ev": 10.69, "correction_included_in_hse06_ev": 0.14, "bonds_of_the_added_Si": "Si at 2.21, Si at 2.21, Si at 2.28 Å", "atoms_with_most_spin": [{"atom": "Si110", "spin": 0.62}], "other_minima": [{"uncorrected_energy_over_this_in_hse06_ev": 0.1, "unpaired_electrons": 1}], "unpaired_electrons_tried_in_either_method": [1], "starts": {"HSE06": 2, "r²SCAN": 14}, "largest_force_ev_per_angstrom": 0.039, "relaxed_positions_of_atoms_that_moved_over_0.15_angstrom": {"N1": [1.05, 4.66, 6.46], "N2": [1.49, 5.53, 3.77], "N19": [3.38, 9.77, 5.36], "N20": [6.69, 7.83, 2.63], "N23": [6.13, 7.33, 8.62], "N24": [8.21, 8.19, 4.46], "N25": [5.82, 10.16, 3.36], "O46": [4.92, 2.76, 7.34], "O47": [5.93, 8.03, 6.12], "O52": [4.25, 0.33, 7.38], "O53": [5.15, 5.51, 6.98], "O56": [5.49, 6.37, 0.63], "O58": [2.3, 6.6, 5.81], "O60": [1.88, 8.36, 3.42], "Si73": [8.11, 7.01, 3.17], "Si74": [5.0, 4.02, 6.33], "Si75": [5.2, 8.65, 2.84], "Si85": [2.31, 9.88, 4.01], "Si97": [4.29, 8.34, 5.83], "Si103": [6.31, 6.72, 7.04], "Si104": [2.45, 6.85, 3.18], "Si110": [4.44, 6.94, 4.13]}}, {"charge": "−2", "unpaired_electrons": 0, "lowest_of_the_charges_tried_at_fermi_levels": "above 3.60 eV", "formation_energy_in_r2scan_ev": 13.17, "correction_included_in_hse06_ev": 0.77, "bonds_of_the_added_Si": "Si at 2.23, Si at 2.24, Si at 2.28 Å", "unpaired_electrons_tried_in_either_method": [0], "starts": {"HSE06": 1, "r²SCAN": 11}, "largest_force_ev_per_angstrom": 0.035, "relaxed_positions_of_atoms_that_moved_over_0.15_angstrom": {"N2": [1.53, 5.57, 3.78], "N19": [3.34, 9.78, 5.34], "N20": [6.83, 8.06, 2.57], "N23": [6.12, 7.32, 8.6], "N24": [8.21, 8.18, 4.48], "N25": [5.75, 10.15, 3.38], "N27": [7.49, 8.55, 0.05], "O46": [4.93, 2.74, 7.32], "O47": [5.91, 8.08, 6.14], "O52": [4.25, 0.3, 7.36], "O53": [5.16, 5.48, 7.0], "O56": [5.54, 6.42, 0.68], "O58": [2.33, 6.59, 5.86], "O60": [1.8, 8.38, 3.41], "Si73": [8.12, 7.03, 3.18], "Si75": [5.2, 8.6, 2.88], "Si97": [4.26, 8.31, 5.74], "Si103": [6.28, 6.74, 7.0], "Si104": [2.54, 6.91, 3.24], "Si108": [6.85, 7.32, 1.04], "Si110": [4.59, 6.79, 4.13]}}]}